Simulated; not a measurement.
{"formula": "ZnGaVO4", "space_group": "C2/m", "property": "lattice thermal conductivity", "of": {"temperature_K": 600}, "method": {"name": "the phonons' Boltzmann equation with three-phonon, four-phonon and isotope scattering but none by spins, and wave-like tunnelling between branches, on forces from r²SCAN+U", "program": "The DFT code, phono3py 4.13 and FourPhonon 1.3, with our own scripts for the force constants", "known_error": "Our test against measurement left out runs that failed such a check."}, "notes": ["The crystal is taken as perfectly ordered, and any mixing of its elements on one kind of site, as in a solid solution, would usually lower the conductivity, and greatly if their masses differ widely.", "The forces are those of the antiferromagnetic state that was calculated, at 0 K. Heat that the spins carry is left out, and so is their scattering of phonons. That scattering would lower the lattice's part, above all where the spins are disordered. In our test at 300 K, MnF₂, MnO and MnTe, and NiO and Fe₂O₃ with a U, came out at 0.7 to 1.4 times their measured conductivities, but Cr₂O₃ at 3.4 times.", "An element's sites are numbered in the order in which the structure lists them.", "Wavevectors q are in the reciprocal axes of the conventional cell.", "The remaining notes are on the crystal's structure and ground state.", "In our tests on oxides, the gap in r²SCAN with a U missed measured ones by 0.5 eV on average, and was about as often too wide as too narrow.", "r²SCAN+U can choose the wrong magnetic order, or give one to a crystal that really has none.", "With a U, an order of the d orbitals can distort a crystal far more than it really does."], "caution": "Some of these results are doubtful; see the notes after them.", "values": {"conductivity_W_per_m_K": null}, "structure": {"cell": {"a": 10.323, "b": 5.893, "c": 5.875, "beta": 124.44}, "sites": [["Zn", "4i", 0.3759, 0, 0.6259], ["Ga", "2a", 0, 0, 0], ["Ga", "2c", 0, 0, 0.5], ["V", "4e", 0.25, 0.25, 0], ["O", "4i", 0.2347, 0, 0.7538], ["O", "4i", 0.2376, 0, 0.2171], ["O", "8j", 0.0087, 0.2259, 0.7594]], "relaxed_in": "r²SCAN+U (U = 1 eV on V)", "starting_structure": "a calculated one from the Alexandria database"}, "ground_state": {"method": "r²SCAN+U", "program": "dft", "energy_above_hull_meV_per_atom": 16, "magnetic_order": "antiferromagnetic"}, "notes_on_the_results": {"notes": ["Those differ slightly, which adds to the error of any difference between the runs, and can by itself fail a check.", "The conductivity isn't settled, since the fitted force constants miss the harmonic forces by 5.1%, where the limit is 5%. That is a failure of the fit, which in a magnet or a metal can come of the electrons changing their state as the atoms move.", "The fitted force constants miss the cubic forces by 32.7%, where the limit is 25%. That is a failure of the fit, which in a magnet or a metal can come of the electrons changing their state as the atoms move. The solution itself came to 6.59 W/(m K), as a mean over directions. That and the figures below may be far off, and count as no values. The force constants were fitted to the forces in 50 randomly displaced supercells, with Born charges found by perturbation theory with PBEsol+U, on the crystal as relaxed in that, with a U of 2.4 eV on V.", "By direction, the solution came to 6.87 W/(m K) along a, 5.91 along b and 6.81 along c, and its principal values are 5.91, 6.77 and 7.08. The lowest lies along b.", "The heat capacity is 3.65 MJ/(m³ K). In displacements as large as classical thermal motion's, the cubic forces are 24% of the harmonic ones. The strongest bonds set that figure, which says little of a loosely held atom. Over all the modes, most of which carry little heat, the phonons' widths are on average 4.2% of their frequencies. Four-phonon collisions make 7% of the scattering of those that carry the heat.", "Half of the heat is carried by phonons below 69 cm⁻¹, and nine tenths below 197, in a spectrum that reaches 693. Half is carried by free paths of over 43 nm, in modes that hold 0.38% of the heat capacity. Half is carried by phonons that are faster than 3.7 km/s, and half by those that live longer than 9.6 ps. These medians follow whichever modes still carry the heat, so more scattering can raise them.", "By frequency, in steps of 50 cm⁻¹ from zero, the shares of the heat are 26, 46, 15, 4, 3 and 2%, with 5% above 300. By branch, counted from the lowest at each wavevector, the first 6 carry 24, 33, 28, 1, 1 and 0%, and the other 36 together 12%.", "These are the 8 modes with the largest shares of the heat on this mesh of 630 wavevectors, each with its number of equivalent wavevectors, its frequency, speed and lifetime, and their joint share: branch 3 at q = (0, 0, 1/9), ×2, 58 cm⁻¹, 7.5 km/s, 25 ps, 3.7%; branch 3 at q = (1/5, 0, −1/9), ×2, 56 cm⁻¹, 7.5 km/s, 26 ps, 3.7%; branch 1 at q = (1/5, 0, 0), ×2, 33 cm⁻¹, 4.1 km/s, 78 ps, 3.4%; branch 3 at q = (0, 1/7, 0), ×2, 60 cm⁻¹, 7.1 km/s, 19 ps, 3.1%; branch 2 at q = (1/5, 0, 0), ×2, 33 cm⁻¹, 4.1 km/s, 63 ps, 2.8%; branch 3 at q = (0, 1/7, 1/9), ×4, 78 cm⁻¹, 6.8 km/s, 11 ps, 2.4%; branch 3 at q = (1/5, 1/7, −1/9), ×4, 76 cm⁻¹, 6.7 km/s, 11 ps, 2.3%; branch 2 at q = (0, 0, 1/9), ×2, 26 cm⁻¹, 3.6 km/s, 60 ps, 2.1%. The modes nearest Γ also stand for the longer waves that the mesh misses, so their shares, and those of the lowest frequencies, depend on the mesh.", "It would be 7% higher without four-phonon scattering, the same with one isotope of each element, and the same by relaxation times, which treat every collision as resisting the flow. Tunnelling between modes gives 11% of it, or 0.70 W/(m K), which is left out of the shares of the heat above. Our own correction for the longest sound waves, which phono3py's mesh samples poorly, gives 16% of the conductivity. In grains of 100 nm, whose walls scatter every phonon, it is 4.44 W/(m K), or 67% as much. That includes 0.70 W/(m K) of tunnelling, which was calculated again with the walls' scattering added to the modes' widths. Of the heat in those grains, tunnelling aside, half is carried below 88 cm⁻¹ and nine tenths below 249, and the lowest three branches carry 77%. With tunnelling, the conductivity within such a grain is 4.42 W/(m K) along a, 4.29 along b and 4.69 along c. Tunnelling isn't calculated again for the mean values without four-phonon scattering and with one isotope of each element, but is held at 0.70 W/(m K).", "By the fitted force constants, the lowest optical mode at Γ is 138 cm⁻¹, with 75% of its kinetic energy on Ga (41% on Ga1 and 34% on Ga2) and 17% on V; and the lowest mode of the waves that double the cell, at q = (1/2, 1/2, 0), is 87 cm⁻¹, with 49% of its kinetic energy on Ga (30% on Ga2 and 19% on Ga1), 21% on O (12% on O3), 19% on Zn and 11% on V. A mode can be low because its atoms are heavy, so these shares needn't show which atom is held most loosely.", "At 600 K its phonons are strongly damped. Heat then also shifts their frequencies, which is left out, and can change the value by a third or more.", "A separate calculation of its harmonic spectrum, by frozen waves, found no imaginary mode at its own wavevectors.", "The remaining notes are on the crystal's structure and ground state.", "The crystal's structure is within 0.1 Å of space group Imma.", "The crystal's relaxation began in space group Imma with 14 atoms in the primitive cell, and didn't keep that symmetry."]}, "run_times": {"this_property": ["Drawing of randomly displaced supercells: 3 s on 4 vCPUs (AMD EPYC).", "r²SCAN+U single point, 53 runs (spin-polarised): from 77 s (84 atoms, 2×2×2 k-mesh) to 17 min (140 atoms, 12 k-points) on 16 vCPUs (AMD EPYC), summing to 4.3 h.", "r²SCAN+U single point, with its SCF unconverged (140 atoms, 4 k-points, spin-polarised): 20 min on 16 vCPUs (AMD EPYC).", "r²SCAN+U single point (140 atoms, 4 k-points, spin-polarised): 48 min on 32 vCPUs (Intel Xeon).", "PBEsol+U single point, 2 runs (28 atoms, 36 k-points, spin-polarised): 16 to 21 s each on 4 vCPUs (AMD EPYC).", "PBEsol+U search for the lowest filling of the orbitals (28 atoms, 8 k-points, spin-polarised, light settings): 54 s on 4 vCPUs (AMD EPYC).", "PBEsol+U relaxation, 2 runs (28 atoms, spin-polarised): 23 s (36 k-points, 7 steps) and 26 s (150 k-points, 2 steps) on 16 vCPUs (AMD EPYC).", "PBEsol+U single point with band energies, 2 runs (28 atoms, 150 k-points, spin-polarised): 18 s (bands at 20 k-points) and 36 s (bands at 97 k-points) on 16 vCPUs (AMD EPYC).", "PBEsol+U DFPT permittivity and Born charges with their ground state (28 atoms, 72 k-points, further k-points of its own for the field's response, spin-polarised): 3.0 min on 16 vCPUs (AMD EPYC).", "phono3py and FourPhonon, phonon Boltzmann transport with three-phonon scattering and randomly sampled four-phonon processes, after a fit of force constants to given forces (14 atoms, 630 three-phonon q-points): 13 min on 16 vCPUs (Intel Xeon).", "Together these used 104 vCPU-hours."]}}